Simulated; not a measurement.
{"formula": "Sm3NbO4S3", "space_group": "Pna2_1", "property": "electric field gradients and quadrupole couplings", "method": {"name": "r²SCAN", "program": "our DFT code", "known_error": "In our tests on 74 crystals, 83 quadrupole couplings of various elements lay typically 10% from the measured ones, and within 25% four times in five, though small ones can be far off."}, "notes": ["The gradients are for atoms at rest. Vzz is the tensor's principal value of largest size. A coupling is the size of eQVzz/h, for the isotope's tabulated quadrupole moment Q (Stone, IAEA, INDC(NDS)-0833, 2021). A site's number counts its element's sites in the structure's order.", "Any hyperfine field from the 4f moments of Sm is left out.", "The remaining notes are on the crystal's structure and ground state.", "Sm is calculated as trivalent, with its 4f electrons held in the core, so their moment and levels are left out. Its PAW file is pslibrary's, regenerated with an added f projector that was set by agreement with VASP.", "Sm's empty 4f level may really lie below the conduction band, and narrow the gap.", "The gap in r²SCAN is usually too narrow, unless a real 4f level lies inside it."], "caution": "Some of these results are doubtful; see the notes after them.", "structure": {"cell": {"a": 6.704, "b": 14.314, "c": 7.672}, "sites": [["Sm", "4a", 0.2178, 0.1555, 0], ["Sm", "4a", 0.2226, 0.9174, 0.2436], ["Sm", "4a", 0.2284, 0.1663, 0.4886], ["Nb", "4a", 0.1774, 0.9273, 0.7569], ["O", "4a", 0.1172, 0.8656, 0.9705], ["O", "4a", 0.1236, 0.8876, 0.5252], ["O", "4a", 0.1328, 0.0725, 0.2552], ["O", "4a", 0.1419, 0.0613, 0.7376], ["S", "4a", -0.0014, 0.7283, 0.2527], ["S", "4a", 0.0287, 0.4925, 0.4659], ["S", "4a", 0.0497, 0.2979, 0.2347]], "relaxed_in": "r²SCAN", "starting_structure": "a measured one from the Crystallography Open Database"}, "values": {"sites": {"Sm1": {"Vzz_1e21_V_per_m2": null}, "Sm2": {"Vzz_1e21_V_per_m2": null}, "Sm3": {"Vzz_1e21_V_per_m2": null}, "Nb": {"Vzz_1e21_V_per_m2": 13.5, "asymmetry": 0.91, "Vzz_axis": "at 60° to its shortest bond (to O)", "isotope": "93Nb", "quadrupole_coupling_size_MHz": 105, "highest_NQR_line_MHz": 16.2}, "O1": {"Vzz_1e21_V_per_m2": -2.09, "asymmetry": 0.71, "isotope": "17O", "quadrupole_coupling_size_MHz": 1.3, "highest_NQR_line_MHz": 0.36}, "O2": {"Vzz_1e21_V_per_m2": 2.3, "asymmetry": 0.56, "isotope": "17O", "quadrupole_coupling_size_MHz": 1.42, "highest_NQR_line_MHz": 0.405}, "O3": {"Vzz_1e21_V_per_m2": 2.64, "asymmetry": 0.63, "isotope": "17O", "quadrupole_coupling_size_MHz": 1.63, "highest_NQR_line_MHz": 0.459}, "O4": {"Vzz_1e21_V_per_m2": -2.44, "asymmetry": 0.93, "isotope": "17O", "quadrupole_coupling_size_MHz": 1.51, "highest_NQR_line_MHz": 0.404}, "S1": {"Vzz_1e21_V_per_m2": -1.91, "asymmetry": 0.49, "isotope": "33S", "quadrupole_coupling_size_MHz": 3.2, "highest_NQR_line_MHz": 1.66}, "S2": {"Vzz_1e21_V_per_m2": 3.61, "asymmetry": 0.53, "isotope": "33S", "quadrupole_coupling_size_MHz": 6.06, "highest_NQR_line_MHz": 3.17}, "S3": {"Vzz_1e21_V_per_m2": 3.09, "asymmetry": 0.81, "isotope": "33S", "quadrupole_coupling_size_MHz": 5.19, "highest_NQR_line_MHz": 2.86}}}, "ground_state": {"method": "r²SCAN", "program": "our DFT code", "energy_above_hull_meV_per_atom": 0, "magnetic_order_without_4f_moments": "none"}, "notes_on_the_results": {"notes": ["In 10²¹ V/m², Vzz comes out as +11.5 (asymmetry 0.68) at Sm1, +11.3 (asymmetry 0.63) at Sm2 and +14.8 (asymmetry 0.72) at Sm3. That isn't given as a value, since the 4f electrons are frozen as a round shell, which leaves out their own gradient.", "By Löwdin's projections, Nb's d orbitals hold 3.17 electrons, and dxy + dx²−y² − (dxz + dyz)/2 − dz² is +0.08, with z along the axis of Vzz. These counts move charge from anions to cations, so they compare only between sites with like neighbours, and to about 0.03 electron. A positive imbalance makes Vzz more positive, but uneven p orbitals, which aren't counted, often outweigh it.", "Where the asymmetry is near 1, Vzz's sign and axis say little."]}, "run_times": {"this_property": ["Our DFT code, r²SCAN single point with electric field gradients (44 atoms, 60 k-points): 40 s on 16 vCPUs (AMD EPYC).", "Our DFT code, r²SCAN single point (44 atoms, 60 k-points): 60 s on 16 vCPUs (AMD EPYC).", "Together these used 27 vCPU-minutes."]}}